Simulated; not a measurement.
{"property": "capture of carriers at a defect's level", "host": "α-quartz SiO₂", "formula": "SiO2", "space_group": "P3_221", "defect": "B on a site of Si next to Ga on a site of Si", "symbol": "B_Si–Ga_Si", "level": "(0/-1)", "series": ["Capture at the levels of B_Si–Ga_Si in α-quartz SiO₂", "Capture at the (0/-1) level of B_Si in α-quartz SiO₂, alone and with a neighbouring defect", "Capture at the (0/-1) level of Ga_Si in α-quartz SiO₂, alone and with a neighbouring defect"], "method": "Every value is calculated by DFT, and not measured, in our plane-wave PAW DFT code. Each is under its method's name: the screened hybrid HSE06; DD-r²SCAN, which is r²SCAN with a share of 1/ε∞ = 0.417 of unscreened exact exchange; the middle-range hybrid HISS; or plain r²SCAN, whose gap is too narrow. The cell has 144 sites, on r²SCAN's lattice, with one mean-value k-point and smooth cutoffs centred on 510 eV (HSE06 and HISS) and 540 eV (DD-r²SCAN and r²SCAN). Each charge's start came from a search of many sites, shapes and spins in r²SCAN and HSE06, on an earlier build. HSE06 relaxed those starts. To find two states that a downhill path joins, one charge's structure is then given the other charge and relaxed. Each method relaxed both states at those spins, and followed each along the line through the minima, with closed shells kept unpolarised. Lower electronic states were searched for at both minima's structures, and not at the other points. The points take a looser SCF tolerance than the default, which moved a test's energy by under 0.2 meV. Where the carrier leaves its orbital on the defect, the difference of the two curves is extended as a straight line. Levels have Kumagai and Oba's correction (Phys. Rev. B 89, 195205), and count from that method's own band edges. The ions beyond the cell are added, as a second vibration that a point charge displaces, to the relaxation energies, Huang–Rhys factors, light, barriers and cross-sections. Cross-sections follow Alkauskas, Yan and Van de Walle (Phys. Rev. B 90, 075202), on each method's anharmonic curves. All take HSE06's electron–phonon coupling with the bands within 26 meV of the edge, uncorrected for the cell's charge, and a point charge's Sommerfeld factor at HSE06's harmonic mean mass. That analysis is by our own code. There is no spin–orbit coupling, dispersion term, vibrational entropy or narrowing of the gap by vibrations.", "lab_check": {"result": "This kind missed most of the marks that were set before it was compared with measurements. Only its levels passed. The figures are HSE06's, mostly for Si, Ge and GaN, and no gate oxide or silicon nitride was checked.", "levels": "Passed in HSE06 and DD-r²SCAN, and missed in the other two. 55 of 57 were found, and missed by 0.13 eV on average (10% of the gap), and by up to 0.67. DD-r²SCAN's missed by 0.13, HISS's by 0.18 and r²SCAN's by 0.28. Differences within a host missed by 0.14 eV, which is 90% of their mean size, though those over 0.2 eV had the right sign in 93% of pairs. The only three in oxides (Ga₂O₃ and ZnO) were all about 0.4 eV too shallow (34 to 71% of their depth). HSE06's gaps of GaN and AlN are 8% too narrow, and the other hybrids' 5 to 16% too wide. Oxides' gaps may be further off.", "relaxation_energies": "Missed. 20 were too large by 0.17 eV on average (53% of the measured mean), as an offset and not a factor, and the other hybrids' were larger still. In GaN about 0.07 eV of that comes from how the measured ones are defined. Changes within a host were good to 28%, and those over 0.1 eV had the right sign in 96% of pairs. Ten phonon energies were 37% too low, largely as they leave out the ions beyond the cell.", "light": "Missed. All 16 energies were too low, by 0.45 eV on average (17%; DD-r²SCAN's missed by 12% and HISS's by 11%) and by up to 1.3 in ZnO, though changes over 0.2 eV within a host all had the right sign. Ten widths in GaN were within 11% on average, but their order was unreliable.", "cross_sections": "Missed badly. 30 of 44 got a value. The 16 that release under three times their relaxation energy were off by a median factor of 10, and by up to 10⁵. The other 14 were off by a median factor of about 6,000, and by up to 10¹⁰ or more, nearly all too low, as were all 7 at attractive centres.", "barriers": "Missed. The cross-sections' own had a value for only 11, which missed by 0.02 eV on average, or as much as their size. Of the 16 classical barriers on the curves, 8 were under 0.1 eV, and the rest were 0.12 to 2.3 eV. So a high barrier or a small cross-section here doesn't show that the real capture is slow."}, "known_error": "A random sample, of 69 levels of 25 defects, was repeated in HSE06 in a cell about twice as large, at one k-point. In gaps over 2 eV the levels moved by 0.3% of the gap on average, the relaxation energies by 1.5% of their mean and the barriers by 5% of theirs. In narrower gaps those were 1.3%, 7% and 27%, the last mostly in a few cases. Cross-sections typically moved under twofold, but at worst by over 10⁵ (in Ge). By the later, fuller set of those repeats, about one in nine distances between the minima, and one in seven Huang–Rhys factors, moved by 10% or more. Searching 26 crossings in all coordinates changed their barriers by about 20% of their mean, and lowered 5 by over 0.1 eV. In a small cell, VASP's HSE06 repeated 172 sums of the two relaxation energies to 0.3% of their mean in the wider gaps, and to 0.5% in the narrower. In one more it ended in another electronic state, and was 55% higher. A barrier that rests on an extended curve is rough. Searching 61 defects again, with three times the random moves, found a lower state at 7 of their 183 stable charges (4%).", "definitions": "Q is the mass-weighted distance along the straight line from the higher charge's minimum (x = 0) to the lower's (x = 1). A charge's relaxation energy is its energy at the other's structure above its own minimum. Its phonon energy is from the cell's curvature along Q about that minimum, and its Huang–Rhys factor counts the phonons in its relaxation. A barrier on the curves is the least classical energy at which the two states meet, with the carrier at its band's edge. Tunnelling or a crossing off the line can make a real activation energy far lower, and a repulsive centre's field adds to it. Marcus's is (released − λ)²/4λ, for the mean relaxation energy λ, where the two are within twofold. A capture is inverted if it releases more than the final charge's relaxation energy. Light's energies are vertical ones, between the level and that band's edge. They're given where they lie in the gap and both charges keep the carrier on the defect, and don't show that it glows. A width is at half height, for a Gaussian. It takes one vibration along the line for all those in the cell, and so is narrower than they would give wherever soft and stiff ones both take part. A cross-section is for direct capture by many phonons alone, into one final structure, and is the coefficient over √(3kT/m), with the density-of-states mass. It leaves out capture through excited or hydrogen-like states, other vibrations, Auger capture and light, so a real one can be far larger. The carrier is taken to be in its band, though many oxides trap holes by themselves. A host's atom between the sites, with an empty site beside it, has sometimes just swung aside by about 1 Å, with its bonds whole. A small v is a vacancy.", "notes_with_values_in_HSE06_unless_they_name_another_method": ["Some of these results are doubtful; see the notes after them."], "band_gap_eV": {"HSE06": 7.82, "DD-r²SCAN": 10.58, "HISS": 8.97, "r²SCAN": 6.61}, "level_above_valence_band_eV": {"HSE06": 1.99, "DD-r²SCAN": 3.31, "HISS": 2.55, "r²SCAN": 0.94}, "distance_between_the_minima_u½Å": {"HSE06": 8.21, "DD-r²SCAN": 8.79, "HISS": 8.6, "r²SCAN": 8.18}, "longest_move_of_an_atom_Å": {"HSE06": 1.21, "DD-r²SCAN": 1.2, "HISS": 1.21, "r²SCAN": 1.24}, "part_of_each_relaxation_energy_from_ions_beyond_the_cell_eV": 0.33, "states": [{"charge": 0, "net_spin_μB": 0, "structure_in_HSE06": "One O lies between the sites, with 1 O at 1.45 Å and 1 Si at 1.70 Å. One B lies 0.55 Å from a 4-fold site of Si, with 3 O at 1.33 to 1.46 Å. One Ga lies on a 4-fold site of Si, with 4 O at 1.75 to 2.19 Å. A 2-fold site of O is empty, 1.18 Å from the O, 2.10 Å from the B and 4.06 Å from the Ga.", "relaxation_energy_eV": {"HSE06": 2.45, "DD-r²SCAN": 3.61, "HISS": 3.35, "r²SCAN": 1.23}, "phonon_energy_meV": {"HSE06": 34, "DD-r²SCAN": 34, "HISS": 34, "r²SCAN": 32}, "Huang_Rhys_factor": {"HSE06": 66.0, "DD-r²SCAN": 100.0, "HISS": 91.0, "r²SCAN": 31.0}}, {"charge": -1, "net_spin_μB": 1, "structure_in_HSE06": "One B lies on a 4-fold site of Si, with 4 O at 1.43 to 1.53 Å. One Ga lies on a 4-fold site of Si, with 4 O at 1.78 to 1.91 Å. Those two atoms are 3.18 Å apart.", "relaxation_energy_eV": {"HSE06": 5.57, "DD-r²SCAN": 6.3, "HISS": 6.17, "r²SCAN": 5.2}, "phonon_energy_meV": {"HSE06": 33, "DD-r²SCAN": 34, "HISS": 34, "r²SCAN": 33}, "Huang_Rhys_factor": {"HSE06": 160.0, "DD-r²SCAN": 180.0, "HISS": 170.0, "r²SCAN": 150.0}}], "electron_capture": {"reaction": "B_Si–Ga_Si(0) + e⁻ → B_Si–Ga_Si(-1)", "centre": "neutral", "energy_released_eV": {"HSE06": 5.84, "DD-r²SCAN": 7.27, "HISS": 6.42, "r²SCAN": 5.67}, "barrier_on_the_curves_eV": {"HSE06": 0.01, "DD-r²SCAN": "not found, as the level stops moving", "HISS": 0.01, "r²SCAN": 0.05}, "Marcus's_barrier_eV": {"DD-r²SCAN": 0.27, "HISS": 0.15}, "emitted_light_eV": {"HSE06": 0.26, "DD-r²SCAN": 0.97, "HISS": 0.26, "r²SCAN": 0.47}, "its_width_at_0_K_eV": {"DD-r²SCAN": 0.68}, "no_cross_section": "No usable electron–phonon coupling was obtained."}, "hole_capture": {"reaction": "B_Si–Ga_Si(-1) + h⁺ → B_Si–Ga_Si(0)", "centre": "attractive", "energy_released_eV": {"HSE06": 1.99, "DD-r²SCAN": 3.31, "HISS": 2.55, "r²SCAN": 0.94}, "barrier_on_the_curves_eV": {"DD-r²SCAN": 0.06, "r²SCAN": 0.06}, "Marcus's_barrier_eV": {"DD-r²SCAN": 0.14, "HISS": 0.26}, "absorbed_light_that_frees_the_carrier_eV": {"HSE06": 7.56, "DD-r²SCAN": 9.61, "HISS": 8.72, "r²SCAN": 6.14}, "doubts_on_the_cross_section": "A value over 1.0e-14 cm² passes what s-wave scattering allows at 300 K, so it only shows that the capture is very fast.", "direct_multiphonon_cross_section_at_300_K_cm²": {"HSE06": 1.5e-14, "DD-r²SCAN": 6.9e-13, "HISS": 2.5e-18, "r²SCAN": 1.4e-13}, "its_range_among_the_hybrids_in_decades": 5.4, "in_HSE06": {"coupling_eV_per_u½Å": 0.0075, "coupling_taken_at": "B_Si–Ga_Si(0)", "Sommerfeld_factor_at_300_K": 63.0, "coefficient_at_300_K_cm³_per_s": 8.7e-08, "cross_section_cm²": {"150 K": 4.4e-16, "450 K": 4.2e-14}, "its_activation_energy_near_300_K_eV": 0.09}}, "agreement_between_methods": {"the_level_lies": {"in the gap's lower half": "HSE06, DD-r²SCAN, HISS and r²SCAN"}, "the_lower_barrier_on_the_curves_is": {"the electron's": "HSE06 and HISS", "neither, within 0.05 eV or both too high": "r²SCAN"}, "the_electron's_capture_is": {"inverted": "HSE06, DD-r²SCAN, HISS and r²SCAN"}, "the_hole's_capture_is": {"not inverted": "HSE06, DD-r²SCAN, HISS and r²SCAN"}, "range_of_λ_among_the_hybrids_as_percent_of_its_mean": 21}, "atoms_in_HSE06": {"orbital_that_takes_the_carrier": "By Löwdin's projections at x = 0.5 and one k-point, which can make like atoms differ, it has 47% on O4 (mostly p) and 39% on O1 (mostly p), and 0% on the half of the atoms that is furthest from the defect.", "bonds_and_near_distances_that_change_most_Å_from_0_to_-1": ["O4–O1 1.446 → 2.327", "O1–B1 2.196 → 1.438", "O4–Ga1 2.192 → 1.912", "O2–B1 1.327 → 1.441", "Si1–O1 1.697 → 1.596", "O3–B1 1.332 → 1.429"], "columns": "atom | place at x = 0, in Å from the defect's middle | move to x = 1, in Å | moments at x = 0 and 1, in μB | Bader charges likewise", "nearest_atoms": ["O1 | 0.80 0.32 0.61 | 0.74 -0.12 -0.95 | 0.00 0.05 | -0.79 -1.62", "B1 | -0.17 -0.15 -1.31 | 0.43 0.12 0.34 | 0.00 0.02 | 2.44 2.46", "Ga1 | -2.23 -0.36 0.94 | -0.07 -0.01 -0.07 | 0.00 0.02 | 2.04 2.06", "O2 | 0.22 -1.07 -2.18 | 0.01 0.01 0.20 | 0.00 0.08 | -1.65 -1.60", "O3 | -0.54 1.10 -1.57 | 0.22 0.10 0.15 | 0.00 0.00 | -1.64 -1.65", "O4 | -0.22 -0.57 0.09 | -0.34 -0.12 0.04 | 0.00 0.80 | -0.85 -0.85", "Si1 | 2.30 -0.32 1.05 | 0.20 0.06 -0.21 | 0.00 0.00 | 3.33 3.34", "O5 | -2.15 0.82 2.22 | -0.03 -0.05 0.00 | 0.00 0.01 | -1.51 -1.53", "O6 | -2.71 -1.96 1.55 | -0.17 0.01 -0.05 | 0.00 0.00 | -1.52 -1.54", "O7 | -3.20 0.14 -0.48 | -0.12 0.12 0.01 | 0.00 0.00 | -1.52 -1.53", "O8 | 3.39 -0.42 -0.11 | 0.60 -0.10 0.37 | 0.00 0.00 | -1.68 -1.68", "O9 | 6.04 0.06 0.13 | 0.43 0.12 -0.36 | 0.00 0.00 | -1.68 -1.68"]}, "curves_in_HSE06": {"columns": "x | Q in u½Å | the cell's energy in eV above its own minimum, of B_Si–Ga_Si(0) | of B_Si–Ga_Si(-1). Brackets mark a point that the curve leaves out, as one charge's electrons are changing their state there or before it, and a dash one that wasn't obtained.", "points": ["-0.50 | -4.14 | 2.582 | –", "-0.37 | -3.02 | 1.392 | –", "-0.24 | -2.00 | 0.606 | (6.506)", "-0.13 | -1.05 | 0.162 | 5.935", "0.00 | 0.00 | 0.000 | 5.238", "0.10 | 0.82 | 0.089 | 4.524", "0.20 | 1.64 | 0.329 | 3.710", "0.30 | 2.46 | 0.675 | 2.897", "0.40 | 3.28 | 1.074 | 2.159", "0.50 | 4.10 | 1.469 | 1.528", "0.60 | 4.92 | 1.798 | 1.013", "0.70 | 5.74 | 2.002 | 0.608", "0.80 | 6.56 | 2.075 | 0.299", "0.90 | 7.39 | 2.082 | 0.085", "1.00 | 8.21 | 2.122 | 0.000", "1.13 | 9.30 | 2.356 | 0.182", "1.24 | 10.16 | (2.769) | 0.613", "1.35 | 11.11 | (3.534) | 1.407", "1.48 | 12.11 | – | 2.608"]}, "host_crystal": {"primitive_cell_Å": ["4.9192 0.0000 0.0000", "-2.4596 4.2602 0.0000", "0.0000 0.0000 5.4160"], "supercell_matrix": [[-2, 1, 0], [-2, -3, 0], [2, 1, 2]], "nearest_image_Å": 13, "means_over_directions_in_r²SCAN": {"optical_permittivity": 2.4, "static_permittivity": 4.5, "mean_longitudinal_optical_phonon_meV": 124}, "masses_of_one_band_and_valley_in_HSE06": {"electron": {"density_of_states": 0.49, "harmonic_mean": 0.49}, "hole": {"density_of_states": 4.2, "harmonic_mean": 3.0}}}, "notes_on_the_results": {"notes_with_values_in_HSE06_unless_they_name_another_method": ["At the other charge's structure B_Si–Ga_Si(0) has a lower electronic state than the one whose values are given: by 0.86 eV in HSE06 (net spin 2 μB), 1.51 eV in DD-r²SCAN (net spin 2 μB), 1.21 eV in HISS (net spin 2 μB) and 0.52 eV in r²SCAN (net spin 2 μB).", "In HSE06, DD-r²SCAN and HISS an atom moves by over 0.6 Å, so one straight vibration describes the change only roughly.", "In DD-r²SCAN the level stops moving along the line before it reaches the conduction band. An excited state, which an extended curve may follow, or other motions could still take it there, so this doesn't show that electrons are captured slowly.", "In DD-r²SCAN the carrier moves to other atoms on the way to the conduction band, and the curves follow it. Its first orbital might still reach the band.", "In r²SCAN a curve has a hump between the minima, so the straight line is a poor path, and its barriers, phonon energies and cross-sections may be far off.", "A level that involves a strongly relaxed state can depend on the cell. "]}, "run_times": ["HSE06 relaxation and search for lower electronic states in our DFT code, 3 runs (144 atoms): 22 to 37 s each on one H100.", "HSE06 in our DFT code: both charges' relaxations, the points of both curves, and the searches for lower electronic states (144 atoms): 188 s on one H100.", "HSE06 relaxation of the perfect supercell, and band edges in the primitive cell, in our DFT code (144 atoms): 15 s on one H200.", "HSE06 electron–phonon couplings with the band edges in our DFT code (144 atoms): 56 s on one H100.", "DD-r²SCAN in our DFT code: both charges' relaxations, the points of both curves, and the searches for lower electronic states (144 atoms): 436 s on one H100.", "DD-r²SCAN relaxation of the perfect supercell, and band edges in the primitive cell, in our DFT code (144 atoms): 14 s on one H200.", "HISS in our DFT code: both charges' relaxations, the points of both curves, and the searches for lower electronic states (144 atoms): 296 s on one H100.", "HISS relaxation of the perfect supercell, and band edges in the primitive cell, in our DFT code (144 atoms): 24 s on one H200.", "r²SCAN in our DFT code: both charges' relaxations, the points of both curves, and the searches for lower electronic states (144 atoms): 821 s on 32 vCPUs (AMD EPYC 9755).", "r²SCAN relaxation of the perfect supercell, and band edges in the primitive cell, in our DFT code (144 atoms): 10 s on 32 vCPUs (AMD EPYC)."]}